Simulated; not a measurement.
{"formula": "KNbS2", "space_group": "P6_3/mmc", "property": "electric field gradients and quadrupole couplings", "method": {"name": "r²SCAN", "program": "dft", "known_error": "In our tests on 74 crystals, 83 quadrupole couplings of various elements lay typically 10% from the measured ones, and within 25% four times in five, though small ones can be far off."}, "notes": ["The gradients are for atoms at rest. Vzz is the tensor's principal value of largest size. A coupling is the size of eQVzz/h, for the isotope's tabulated quadrupole moment Q (Stone, IAEA, INDC(NDS)-0833, 2021)."], "structure": {"cell": {"a": 3.463, "c": 15.542}, "sites": [["K", "2a", 0, 0, 0], ["Nb", "2b", 0, 0, 0.25], ["S", "4f", "1/3", "2/3", 0.1512]], "relaxed_in": "r²SCAN", "starting_structure": "a calculated one from the Materials Project"}, "values": {"sites": {"K": {"Vzz_1e21_V_per_m2": -5.03, "asymmetry": 0.0, "isotope": "39K", "quadrupole_coupling_size_MHz": 7.33, "highest_NQR_line_MHz": 3.67}, "Nb": {"Vzz_1e21_V_per_m2": -4.08, "asymmetry": 0.0, "Vzz_axis": "along c", "isotope": "93Nb", "quadrupole_coupling_size_MHz": 31.6, "highest_NQR_line_MHz": 5.26}, "S": {"Vzz_1e21_V_per_m2": -2.11, "asymmetry": 0.0, "isotope": "33S", "quadrupole_coupling_size_MHz": 3.53, "highest_NQR_line_MHz": 1.77}}}, "ground_state": {"method": "r²SCAN", "program": "dft", "energy_above_hull_meV_per_atom": 0, "magnetic_order": "none"}, "notes_on_the_results": {"notes": ["By Löwdin's projections, Nb's d orbitals hold 4.17 electrons, and dxy + dx²−y² − (dxz + dyz)/2 − dz² is −0.04, with z along the axis of Vzz. These counts move charge from anions to cations, so they compare only between sites with like neighbours, and to about 0.03 electron. A positive imbalance makes Vzz more positive, but uneven p orbitals, which aren't counted, often outweigh it.", "The remaining notes are on the crystal's structure and ground state.", "At its size, the gap in r²SCAN is typically 20 to 40% too narrow, by our tests, and can be under half the real one."]}, "run_times": {"this_property": ["r²SCAN single point with electric field gradients (8 atoms, 363 k-points): 4 s on 4 vCPUs (AMD EPYC).", "r²SCAN single point (8 atoms, 363 k-points): 5 s on 4 vCPUs (AMD EPYC).", "Together these used 36 vCPU-seconds."]}}